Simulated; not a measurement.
{"formula": "GaS", "space_group": "P6_3/mmc", "property": "relaxed structure and ground state", "method": {"name": "r²SCANh", "program": "dft", "in_general": "The crystal is relaxed with density functional theory in a plane-wave PAW code, using r²SCANh, a hybrid of r²SCAN with a tenth of exact exchange, with spin. DFT starts from a learned potential's guess (PET-MAD or PET-OMat) where that lies near the starting structure, and from the starting structure too where the guess goes far. A few collinear magnetic orders are tried wherever a moment survives, and the relaxation keeps the starting symmetry unless such an order lowers it. All this is at 0 K, for perfectly ordered crystals, without zero-point energy, spin–orbit coupling, a Hubbard U or long-range dispersion forces. Here r²SCAN relaxes each crystal first and searches its magnetic orders. r²SCANh then relaxes it again on a coarser k-mesh, and its energy is corrected to the usual mesh by the change that r²SCAN shows between the two. That leaves an error of about 2 meV per atom in an insulator, and up to 20 in a metal. Where both functionals give a crystal no moments and a gap of over 0.15 eV, and r²SCAN shows that the coarser mesh displaces its structure, that is corrected in the same way."}, "values": {"volume_Å3_per_atom": 22.48, "density_g_per_cm3": 3.76, "formation_energy_eV_per_atom": -0.804, "band_gap_eV": 2.64, "least_direct_gap_eV": 2.96, "magnetic_order": "none"}, "structure": {"cell": {"a": 3.589, "c": 16.121}, "sites": [["Ga", "4f", "1/3", "2/3", 0.1742], ["S", "4f", "1/3", "2/3", 0.6084]], "relaxed_in": "r²SCANh", "starting_structure": "a measured one from the Crystallography Open Database", "before_relaxation": {"space_group": "P6_3/mmc", "cell": {"a": 3.585, "c": 15.5}, "sites": [["Ga", "4f", "1/3", "2/3", 0.17], ["S", "4f", "1/3", "2/3", 0.6]]}}, "measured": ["Measured at an unlisted temperature: a = 3.585 Å and c = 15.500 Å (Wyckoff, Crystal Structures, volume 1, 1963; COD 9008966). The relaxed volume is 4.2% larger. In the measured cell, the relaxed fractional coordinates put every atom within 0.13 Å of its measured place."], "notes_on_the_results": {"notes": ["Relaxed GaS: space group P6_3/mmc, 8 atoms in the primitive cell, 22.48 Å³ per atom, 3.76 g/cm³", "Neighbours: Ga has 3 S at 2.33 Å and 1 Ga at 2.44 Å [GaS₃, with angles of 101°]. S has 3 Ga at 2.33 Å.", "The strongest bonds, judged by their lengths, form layers, and the shortest contact between those is S–S at 4.06 Å.", "Formation energy: −0.804 eV per atom, from α-Ga (space group Cmce) and orthorhombic S₈ (space group Fddd).", "Magnetism: no moments.", "r²SCAN had relaxed the crystal to 22.56 Å³ per atom.", "Band gap (r²SCANh): 2.64 eV, indirect, from Γ to M. The least direct gap is 2.96 eV, at Γ. On this structure r²SCAN's gap is 2.12 eV, and its least direct gap is 2.38 eV."]}, "run_times": {"this_calculation": ["r²SCAN single point, 3 runs (8 atoms): from 3 s (54 k-points) to 9 s (98 k-points, spin-polarised) on 4 vCPUs (Intel Xeon), summing to 17 s.", "r²SCAN relaxation, 2 runs (8 atoms): 17 s (363 k-points, 4 steps) and 21 s (98 k-points, 9 steps) on 4 vCPUs (Intel Xeon).", "r²SCANh relaxation (8 atoms, 54 k-points, 4 steps): 55 s on 16 vCPUs (Intel Xeon).", "r²SCAN single point with band energies, 2 runs (8 atoms, 98 k-points): 4 s (bands at 8 k-points) and 19 s (bands at 53 k-points) on 4 vCPUs (Intel Xeon).", "r²SCANh single point with band energies (8 atoms, 98 k-points, bands at 2 k-points): 49 s on 16 vCPUs (Intel Xeon).", "Together these used 33 vCPU-minutes."]}}